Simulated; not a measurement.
{"formula": "Ca2MgAg", "space_group": "Amm2", "property": "optical response and colour of a metal", "method": {"name": "r²SCAN", "program": "dft", "known_error": "In our tests on 21 metals, its reflectance near 633 nm missed the measured one by 4 percentage points in the median, but by 19 to 28 in copper, TiN and AuAl₂, and in an earlier test by 38 in VN."}, "notes": ["The spectrum is that of independent particles, without local fields or spin–orbit coupling. The free electrons' damping isn't calculated, but taken as 0.1 eV. The transitions between bands are smeared by 0.1 eV, and their lifetimes, which would smooth peaks and dips, are left out.", "A reflectance is a flat surface's at normal incidence, and the colour is that of its mirror reflection in daylight. They and ε are means over polarisations. The film is free-standing and has that mean ε, and the sunlight is AM1.5G. The sphere is far smaller than the wavelength, and a value for a range is a mean over photon energy.", "r²SCAN puts the filled d bands of Ag too high, so any transitions from them begin too low, in a true metal by some tenths of an eV.", "The lowest plasmon is taken as the first energy at which ε₁ rises through zero with an ε₂ under 2, or under 5 if that zero is sharp. The strongest peak of energy loss can lie far higher. Over 8 eV ε₁ often grazes zero, so the plasmon can be many eV wide, and another zero could have counted. Its energy hasn't been tested against measurement."], "values": {"unscreened_plasma_energy_of_free_electrons_eV": 4.94, "least_unscreened_plasma_energy_over_polarisations_eV": 4.53, "polarisation_of_plasmon_and_onset": "along a", "lowest_plasmon_eV": 9.51, "interband_onset_eV": null, "reflectance_percent": {"450 nm": 75, "550 nm": 78, "633 nm": 81, "650 nm": 81}, "permittivity_at_633_nm": {"ε1": -12, "ε2": 5.3}, "interband_ε2": {"0.5 eV": 82, "0.75 eV": 41, "1 eV": 25, "1.25 eV": 14, "1.5 eV": 9.3, "2 eV": 4.7, "3 eV": 1.7, "5 eV": 3.2}, "plasmonic_quality_−ε1/ε2_at_633_nm": 2.3, "colour_CIELAB": {"L*": 91, "a*": 0, "b*": 3, "C*": 3}, "sunlight_absorbed_by_an_opaque_piece_percent": 20, "daylight_through_a_10_nm_film_percent": 54, "width_of_hyperbolic_range_eV": 0.0, "absorption_of_a_small_sphere_in_water_um2_per_um3": {"400 to 700 nm": 60, "700 to 1350 nm": 3.7}, "mean_interband_ε2_from_800_to_2500_nm": 29}, "structure": {"cell": {"a": 4.653, "b": 4.268, "c": 11.999}, "sites": [["Ca", "2a", 0, 0, 0], ["Ca", "2b", 0.5, 0, 0.2993], ["Mg", "2a", 0, 0, 0.7107], ["Ag", "2b", 0.5, 0, 0.5799]], "relaxed_in": "r²SCAN", "starting_structure": "a calculated one from the Open Quantum Materials Database"}, "ground_state": {"method": "r²SCAN", "program": "dft", "energy_above_hull_meV_per_atom": 74, "magnetic_order": "none"}, "notes_on_the_results": {"notes": ["The free electrons' plasma energy is 4.94 eV (5.6 along a, 4.5 along b and 4.6 along c). The plasmon is given for light polarised along a, where the crystal conducts best. That polarisation's ε₁ first rises through zero at 4.63 eV, but with an ε₂ of 2.3 that is too damped to count as a plasmon. With such a loss a zero counts only if its width is under a fifth of its energy, and this one's width is 4.14 eV. The lowest zero that is sharp, or has little loss, is the plasmon at 9.51 eV. By axis, the lowest plasmons are: none under 8 eV (a zero at 4.63 eV is too damped) along a, none under 8 eV (a zero at 4.06 eV is too damped) along b and 4.36 eV along c.", "Up to 8 eV, the mean ε₂ of the transitions between bands has a local peak of 3.7 at 5.3 eV. For light polarised along a, the ε₂ of the transitions between bands is already over 1 at 0.3 eV, the lowest energy that is looked at, so no onset is given. A clear window, in which it stays under 1 just above the plasmon, is looked for only where the plasmon lies under 5 eV.", "At 633 nm, depending on the polarisation, it reflects 85% along a, 75% along b and 83% along c, a contrast of 10 points.", "Between 0.5 and 5 eV, a small sphere of it in water absorbs with its most prominent peak at 3.10 eV, where its cross-section for each volume is 187 μm² per μm³ and ε is −3.5 + 1.5i for the polarisation that absorbs most. The sphere's plasmon needs ε₁ near −3.5 and a small ε₂.", "From 4.07 eV to 4.62 eV, ε₁ is negative for one polarisation and positive for another, and that is the widest of several such stretches. But to count as hyperbolic it has to be larger in size than ε₂ in both, and no such range is 0.05 eV wide. Within that stretch it comes nearest at 4.27 eV, where ε is −0.42 + 2.0i along a, 0.52 + 2.4i along b and −0.14 + 1.7i along c."]}, "run_times": {"this_property": ["r²SCAN single point with independent-particle optics (4 atoms, 480 k-points, 240-point k-mesh for the optics, 70 bands, k·p interpolation between the k-points): 67 s on 4 vCPUs (Intel Xeon)."]}}